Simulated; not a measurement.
{"material": "amorphous SiO₂/largely crystalline HfO₂ with an oxide layer of 75% P and 25% Pr", "family": "dipole layers between amorphous silica and largely crystalline hafnia", "design": {"dopant": "P", "codopant": "Pr", "share": 25}, "added_cations_1e14_per_cm2": {"P": 5.44, "Pr": 1.81}, "method": "Learned potentials made this structure. NEP89 quenched the two films, and PET-MAD relaxed them, and then, with every mass set to 25 u, melted the middle of the stack at 5000 K, held it at 3200 K for 4.5 ps, cooled it to 1400 K in 9 ps and then to 100 K, and relaxed it. r²SCAN in our DFT code at 500 eV (PAW, Γ point, dipole correction) then relaxed it for up to 12 steps, towards 0.12 eV/Å. Atoms tagged 0 stayed where the potentials put them, and those tagged 2 moved as one body. The undoped stacks' and crystalline oxides' values were calculated beforehand in our DFT code, with the same PAW files. A threshold shift is the vacuum step of a blank, which is the same stack with a layer of HfO₂, less this stack's. The learned potential is poor for open 4f shells, so it melted La in place of Pr, and only the DFT relaxation tells the two apart. There Pr is trivalent, with its 4f electrons held in the core, so their levels are left out of the gap. In trials with P alone, no chain of bonds joined the silica to the hafnia in 3 of 16 cells. The shift of such a cell is that of two separate faces with the oxide between them, and not of a bonded gate stack.", "check_against_measurements": "This method missed its check: for six elements, differences between mean shifts were 0.32 V off, where 0.25 was allowed and predicting no change gives 0.44. That supports a large change's direction, and not its size. The other quantities are unchecked. No measured shift was compared for P. No measured shift was compared for Pr.", "limits": "There is no silicon channel, gate metal or fixed charge, and the layer was put at the interface by hand. The potentials have no explicit long-range electrostatics. PET-MAD's energies favour large dipoles more than r²SCAN's do, so it probably exaggerates differences between layers. The slab's free faces can set its gap. The melt's height is fixed by an assumed volume for each oxide, which the added thickness mostly repeats.", "note": "This is one small glass. Its step scatters from glass to glass by 0.6 to 1.2 V, depending on the layer, so only the mean of many is a prediction. A state's shares are as our DFT code divides it among the atoms, and another division would give other shares.", "caution": "Some of these results are doubtful; see the notes after them.", "zero_of_the_shifts": "The blank only adds HfO₂ to HfO₂, which should shift nothing, yet its vacuum step lies 0.26 ± 0.05 V from that of the stack with no layer, for an unknown cause. So the zero of these shifts is unsure by about that much, and those from the blank were mostly more negative than the measured ones.", "threshold_shift_of_all_cells_V": {"mean": -0.481, "standard_error": 0.098, "cells": 127, "mean_from_the_stack_with_no_layer": -0.208}, "r2SCAN": {"vacuum_step_hafnia_less_silica_eV": -1.417, "slab_gap_eV": 4.178, "highest_filled_state_shares": {"Si": 0.02, "O": 0.96, "Hf": 0.01, "Pr": 0.0, "P": 0.0}, "lowest_empty_state_shares": {"Si": 0.0, "O": 0.4, "Hf": 0.6, "Pr": 0.0, "P": 0.0}, "threshold_shift_V": -0.558, "largest_force_left_eV_per_angstrom": 0.103, "dopants": {"P": {"effective_coordination_number": 3.95, "oxygen_bond_angstrom": 1.543, "share_of_its_oxygens_on_Si": 0.0, "share_of_its_oxygens_on_Hf": 0.88}, "Pr": {"effective_coordination_number": 3.56, "oxygen_bond_angstrom": 2.315, "share_of_its_oxygens_on_Si": 0.43, "share_of_its_oxygens_on_Hf": 0.29}}, "Si_O_Si_bridges": 44, "oxygens_on_one_Si": 8, "O_O_bonds": 0}, "structure_from_the_learned_potentials": {"cell_angstrom": [10.5, 10.5, 30.0], "elements": "Si Si O O O Si O Si Si O O Si O O Si O O O O O O Si O O Si Si Si Si O O O Si O O O O Si O Si O O O O O Si O O O Si O O Si O Si O O Si O O O Si O Si O O O O O Si O Si O O O O Hf O Hf O Hf O O Hf O Hf Hf O O Hf O O O Hf O Hf O Hf O O O Hf O Hf O Hf Hf O Hf O O O O O O O O O O O O Hf O O O O Hf Hf O O Hf O O O Hf Hf Hf O Hf O O Hf O O O O O Pr O P Pr O O O O O P O P O O O O O P O O P O O P", "tags": "01101100010001111011011010111101100111011111110010010011101000001100010021211111222212222112121221111122111221211121212122121212122221222111221111111111111111111111111111", "positions_angstrom": [[5.265, 9.789, 6.155], [7.534, 5.793, 9.156], [2.838, 6.973, 11.763], [4.364, 3.748, 6.56], [8.643, 5.419, 10.293], [1.846, 5.78, 12.224], [2.082, 4.79, 7.21], [4.171, 7.804, 8.168], [0.012, 1.104, 6.882], [3.281, 9.628, 11.868], [4.382, 6.175, 7.888], [0.307, 8.926, 5.89], [2.952, 1.602, 7.365], [9.182, 4.329, 21.148], [9.322, 8.412, 11.321], [5.216, 3.432, 12.9], [6.414, 5.617, 12.153], [5.263, 8.869, 7.532], [9.847, 3.392, 11.244], [9.311, 10.02, 11.539], [6.665, 4.502, 8.68], [3.776, 8.183, 11.303], [1.788, 2.929, 9.111], [0.81, 10.486, 5.993], [10.248, 0.306, 12.611], [8.231, 9.89, 6.127], [3.159, 9.84, 15.571], [6.539, 7.083, 11.478], [3.519, 1.838, 11.925], [0.114, 10.005, 13.931], [0.596, 0.721, 8.38], [6.61, 4.025, 12.259], [10.404, 3.836, 13.844], [3.448, 6.298, 5.519], [4.139, 8.991, 5.229], [7.888, 7.849, 11.857], [2.65, 0.554, 11.432], [6.75, 3.166, 10.851], [2.056, 1.378, 8.698], [1.13, 0.781, 11.875], [9.41, 8.166, 9.713], [2.341, 8.651, 14.822], [6.502, 6.834, 9.867], [2.733, 4.39, 12.406], [10.097, 4.684, 10.297], [4.066, 0.266, 14.561], [1.498, 8.148, 5.099], [10.365, 4.466, 8.686], [9.419, 3.151, 12.804], [6.758, 9.815, 5.468], [2.825, 8.132, 7.31], [5.766, 3.486, 9.583], [8.307, 6.558, 7.98], [2.994, 7.885, 5.702], [3.89, 8.16, 9.698], [2.8, 0.532, 9.817], [3.9, 3.419, 11.885], [8.932, 0.849, 6.519], [0.0, 7.847, 12.255], [9.318, 9.075, 5.201], [3.603, 5.219, 6.78], [0.397, 2.699, 6.771], [4.455, 2.186, 7.166], [5.073, 0.924, 6.329], [4.405, 3.937, 10.403], [0.798, 5.511, 11.0], [5.297, 2.321, 8.565], [10.45, 8.149, 7.308], [1.056, 3.74, 7.88], [5.276, 7.998, 11.891], [9.045, 8.014, 8.138], [8.076, 9.159, 7.56], [2.044, 5.706, 24.841], [4.244, 9.421, 16.732], [9.04, 5.706, 24.838], [0.352, 0.433, 17.225], [6.443, 10.301, 18.939], [3.828, 6.895, 20.864], [2.011, 0.246, 16.3], [6.834, 0.827, 20.545], [9.033, 2.896, 24.897], [2.039, 0.455, 24.847], [0.291, 1.747, 24.475], [0.295, 0.494, 22.892], [8.674, 3.261, 19.104], [9.047, 9.585, 23.378], [9.045, 0.457, 24.849], [0.29, 3.22, 23.089], [3.792, 6.995, 24.473], [9.43, 9.521, 21.222], [5.662, 7.226, 21.458], [5.542, 8.145, 24.9], [7.14, 6.174, 20.806], [5.538, 0.455, 24.834], [5.462, 8.814, 18.134], [7.3, 0.488, 22.891], [2.043, 4.333, 23.37], [1.62, 2.048, 20.503], [4.984, 1.78, 20.673], [6.806, 2.461, 19.188], [5.213, 3.532, 19.586], [1.987, 7.368, 21.201], [9.037, 4.331, 23.372], [7.278, 5.742, 22.891], [0.482, 8.066, 14.245], [0.497, 8.321, 20.42], [10.035, 1.866, 15.821], [5.535, 4.335, 23.374], [2.044, 2.898, 24.898], [0.371, 10.23, 19.168], [2.042, 8.148, 24.899], [9.818, 6.575, 20.554], [1.87, 9.894, 21.258], [0.763, 7.576, 18.526], [7.296, 8.466, 23.088], [5.594, 9.909, 21.35], [5.537, 5.703, 24.852], [7.469, 4.932, 19.143], [3.78, 0.486, 22.886], [3.915, 5.739, 19.184], [5.543, 9.577, 23.37], [5.535, 2.896, 24.898], [3.01, 5.208, 16.81], [3.793, 8.462, 23.081], [6.695, 7.302, 19.092], [3.787, 1.746, 24.467], [7.126, 6.176, 17.471], [3.789, 3.21, 23.073], [5.715, 4.63, 21.15], [7.291, 6.995, 24.475], [0.295, 8.466, 23.078], [0.296, 5.743, 22.886], [7.285, 3.216, 23.079], [0.048, 0.757, 20.864], [0.295, 6.999, 24.469], [2.044, 9.584, 23.372], [3.796, 5.739, 22.889], [3.777, 0.004, 20.719], [1.314, 4.76, 20.945], [5.365, 4.529, 17.638], [7.288, 1.749, 24.469], [9.047, 8.145, 24.901], [10.18, 9.02, 16.819], [9.08, 6.778, 17.588], [8.543, 3.648, 16.929], [7.075, 6.384, 15.376], [0.962, 4.543, 15.592], [3.093, 0.797, 18.958], [8.654, 2.16, 16.456], [6.097, 0.526, 14.055], [9.3, 1.556, 12.992], [7.889, 3.655, 13.134], [10.279, 4.573, 19.017], [8.897, 7.963, 14.786], [1.196, 2.226, 18.044], [10.428, 5.103, 20.478], [8.896, 1.444, 17.851], [10.357, 7.561, 17.293], [4.966, 6.841, 17.199], [1.311, 6.122, 13.717], [7.472, 1.644, 15.674], [0.529, 6.831, 16.106], [8.838, 1.717, 20.524], [4.193, 5.583, 17.637], [4.028, 8.649, 19.693], [6.586, 8.809, 14.365], [2.292, 2.108, 19.108], [3.269, 3.266, 19.038], [7.145, 8.336, 16.74], [7.444, 7.892, 15.236]]}, "structure_after_r2SCAN": {"cell_angstrom": [10.5, 10.5, 30.0], "elements": "Si Si O O O Si O Si Si O O Si O O Si O O O O O O Si O O Si Si Si Si O O O Si O O O O Si O Si O O O O O Si O O O Si O O Si O Si O O Si O O O Si O Si O O O O O Si O Si O O O O Hf O Hf O Hf O O Hf O Hf Hf O O Hf O O O Hf O Hf O Hf O O O Hf O Hf O Hf Hf O Hf O O O O O O O O O O O O Hf O O O O Hf Hf O O Hf O O O Hf Hf Hf O Hf O O Hf O O O O O Pr O P Pr O O O O O P O P O O O O O P O O P O O P", "tags": "01101100010001111011011010111101100111011111110010010011101000001100010021211111222212222112121221111122111221211121212122121212122221222111221111111111111111111111111111", "positions_angstrom": [[5.265, 9.789, 6.155], [7.55, 5.785, 9.158], [2.86, 6.876, 11.734], [4.364, 3.748, 6.56], [8.653, 5.401, 10.297], [1.879, 5.686, 12.234], [2.082, 4.79, 7.21], [4.171, 7.804, 8.168], [0.012, 1.104, 6.882], [3.232, 9.549, 11.835], [4.382, 6.175, 7.888], [0.307, 8.926, 5.89], [2.952, 1.602, 7.365], [9.126, 4.508, 20.915], [9.314, 8.363, 11.314], [5.289, 3.299, 12.881], [6.386, 5.548, 12.122], [5.263, 8.869, 7.532], [9.826, 3.308, 11.162], [9.291, 9.968, 11.527], [6.665, 4.502, 8.68], [3.775, 8.111, 11.305], [1.794, 2.929, 9.109], [0.81, 10.486, 5.993], [10.24, 0.269, 12.572], [8.231, 9.89, 6.127], [3.155, 9.908, 15.36], [6.536, 7.033, 11.479], [3.556, 1.768, 11.882], [0.122, 9.985, 13.9], [0.596, 0.721, 8.38], [6.658, 3.975, 12.226], [10.505, 3.768, 13.719], [3.448, 6.298, 5.519], [4.139, 8.991, 5.229], [7.904, 7.757, 11.867], [2.649, 0.494, 11.408], [6.798, 3.111, 10.823], [2.056, 1.378, 8.698], [1.127, 0.748, 11.84], [9.402, 8.144, 9.707], [2.382, 8.643, 14.7], [6.511, 6.818, 9.865], [2.789, 4.311, 12.425], [10.1, 4.644, 10.293], [3.99, 0.361, 14.334], [1.498, 8.148, 5.099], [10.365, 4.466, 8.686], [9.463, 3.1, 12.74], [6.758, 9.815, 5.468], [2.825, 8.132, 7.31], [5.796, 3.467, 9.579], [8.307, 6.558, 7.98], [2.994, 7.885, 5.702], [3.905, 8.131, 9.699], [2.802, 0.507, 9.794], [3.939, 3.341, 11.881], [8.932, 0.849, 6.519], [0.032, 7.813, 12.203], [9.318, 9.075, 5.201], [3.603, 5.219, 6.78], [0.397, 2.699, 6.771], [4.455, 2.186, 7.166], [5.073, 0.924, 6.329], [4.45, 3.907, 10.424], [0.813, 5.418, 11.026], [5.297, 2.321, 8.565], [10.45, 8.149, 7.308], [1.056, 3.74, 7.88], [5.27, 7.933, 11.905], [9.045, 8.014, 8.138], [8.076, 9.159, 7.56], [1.933, 5.914, 24.593], [4.272, 9.596, 16.515], [8.928, 5.914, 24.589], [0.293, 0.462, 16.943], [6.422, 10.462, 18.713], [3.716, 7.066, 20.599], [1.981, 0.262, 16.109], [6.755, 1.008, 20.305], [8.921, 3.104, 24.649], [1.927, 0.663, 24.599], [0.179, 1.955, 24.227], [0.183, 0.702, 22.643], [8.61, 3.444, 18.918], [8.935, 9.793, 23.129], [8.933, 0.665, 24.601], [0.178, 3.428, 22.841], [3.68, 7.204, 24.225], [9.32, 9.71, 20.976], [5.535, 7.397, 21.22], [5.43, 8.353, 24.652], [7.008, 6.344, 20.569], [5.426, 0.663, 24.585], [5.437, 8.971, 17.927], [7.188, 0.696, 22.643], [1.931, 4.541, 23.122], [1.352, 2.304, 20.03], [4.879, 1.95, 20.391], [6.739, 2.644, 18.961], [5.126, 3.702, 19.328], [1.907, 7.603, 20.995], [8.926, 4.539, 23.123], [7.166, 5.95, 22.643], [0.519, 8.031, 14.168], [0.398, 8.502, 20.206], [9.898, 1.836, 15.593], [5.423, 4.543, 23.126], [1.933, 3.106, 24.65], [0.275, 10.372, 18.911], [1.93, 8.356, 24.651], [9.755, 6.744, 20.332], [1.762, 10.136, 21.009], [0.722, 7.668, 18.362], [7.185, 8.674, 22.84], [5.493, 10.105, 21.109], [5.426, 5.911, 24.604], [7.386, 5.087, 18.918], [3.668, 0.694, 22.638], [3.844, 5.886, 18.926], [5.431, 9.785, 23.122], [5.423, 3.104, 24.65], [2.95, 5.324, 16.562], [3.681, 8.67, 22.832], [6.602, 7.447, 18.865], [3.675, 1.954, 24.219], [7.032, 6.326, 17.231], [3.677, 3.418, 22.824], [5.596, 4.8, 20.906], [7.18, 7.203, 24.227], [0.183, 8.674, 22.83], [0.185, 5.951, 22.638], [7.173, 3.424, 22.83], [-0.052, 0.934, 20.604], [0.183, 7.207, 24.221], [1.932, 9.792, 23.124], [3.684, 5.947, 22.641], [3.685, 0.181, 20.454], [1.276, 4.96, 20.757], [5.309, 4.692, 17.375], [7.176, 1.957, 24.221], [8.935, 8.354, 24.653], [10.172, 9.036, 16.601], [8.999, 6.881, 17.455], [8.634, 3.775, 16.703], [6.983, 6.558, 15.147], [0.871, 4.493, 15.613], [2.969, 0.966, 18.703], [8.599, 2.257, 16.311], [6.065, 0.745, 13.932], [9.27, 1.512, 12.929], [7.946, 3.645, 13.101], [10.263, 4.728, 18.818], [8.906, 7.991, 14.644], [1.218, 2.411, 17.538], [10.386, 5.285, 20.271], [8.866, 1.601, 17.719], [10.304, 7.596, 17.144], [4.876, 7.006, 16.955], [1.34, 6.073, 13.711], [7.337, 1.806, 15.624], [0.47, 6.794, 16.01], [8.735, 1.913, 20.348], [4.122, 5.736, 17.375], [3.958, 8.827, 19.452], [6.688, 9.055, 14.185], [2.187, 2.293, 18.725], [3.196, 3.424, 18.73], [7.117, 8.462, 16.548], [7.446, 8.045, 15.038]]}, "notes_on_the_results": {"known_limit": "Where our DFT code holds a lanthanide's 4f shell in the core, it uses pslibrary's PAW files with an added f projector. That projector was set by agreement with VASP, so a repeat in VASP isn't wholly independent. "}, "run_times": ["melt and quench of 2 cells with the learned potential PET-MAD, 64 runs (170 atoms): 2,153 to 7,219 s each on 4 vCPUs (AMD EPYC, Intel Xeon).", "r²SCAN relaxation in our DFT code, 128 runs (170 atoms): 154 to 1,458 s each on 16 vCPUs (AMD EPYC, Intel Xeon).", "HSE06 single point in our DFT code, 4 runs (170 atoms): 589 to 889 s each on 16 vCPUs (AMD EPYC, Intel Xeon)."]}